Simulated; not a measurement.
{"formula": "V8Cr2Mn", "space_group": "C2/m", "property": "magnetocrystalline anisotropy and orbital moments", "method": {"name": "r²SCAN with spin–orbit coupling, in the projected form, by second variation, summed by tetrahedra, without the spins' canting", "program": "dft", "known_error": "On 20 ferromagnetic metals in our tests, given their measured structures and orders, it had the measured easy direction for 16 and the anisotropy constant within a factor of two for 10, but another order can reverse its sign. r²SCAN has no unique form for spins that can tilt. On 60 random magnets with small cells, in the DFT code but with smearing, older PAW data and coarser k-meshes, the spin–orbit part in its multicollinear form, which we trust less, differed from the projected form's by a median of 21%, and had the other sign for 6."}, "notes": ["In the calculated order, spins are opposed in all of the Cr–V4 pairs at 2.50 Å and in all of the Mn–V2 pairs at 2.51 Å. An element's sites are numbered as they come in the structure. The real crystal's pattern can be another.", "The anisotropy is for 0 K, and includes the dipolar energy. We haven't tested the orbital moments against measurements.", "The remaining notes are on the crystal's structure and ground state.", "r²SCAN can give a metal moments that are too large, or that the real one lacks, and can choose the wrong order."], "caution": "Some of these results are doubtful; see the notes after them.", "structure": {"cell": {"a": 13.69, "b": 4.181, "c": 4.882, "beta": 90.62}, "sites": [["V", "4i", 0.0903, 0, 0.4433], ["V", "4i", 0.1803, 0, 0.9119], ["V", "4i", 0.277, 0, 0.3769], ["V", "4i", 0.457, 0, 0.2637], ["Cr", "4i", 0.3634, 0, 0.819], ["Mn", "2a", 0, 0, 0]], "relaxed_in": "r²SCAN", "starting_structure": "a calculated one from the Alexandria database"}, "values": {"anisotropy_constant_MJ_per_m3": 0.0026, "anisotropy_energy_meV_per_magnetic_atom": 0.0003, "hard_axis": "[−0.09 0 1]", "direction_is_clear_of_the_k_point_error": false, "spin_magnetisation_T": 0.16, "orbital_moments_μB": {"spins along b": {"V1": -0.011, "V2": -0.013, "V3": -0.008, "V4": -0.011, "Mn": 0.007}, "spins along [403]": {"V1": -0.011, "V2": -0.012, "V3": -0.01, "V4": -0.013, "Mn": 0.009}}}, "ground_state": {"method": "r²SCAN", "program": "dft", "energy_above_hull_meV_per_atom": null, "magnetic_order": "ferrimagnetic", "kind_of_order_is_decided_in_this_method": false}, "notes_on_the_results": {"notes": ["Spin–orbit coupling is added to the collinear state by second variation. In r²SCAN the spin moments within atomic spheres are V1 0.48, V2 0.61, V3 0.42, V4 0.63, Cr −0.89, Mn −1.28 μB. The magnetic atoms are taken to be those of V2, V4, Cr and Mn.", "The easiest direction comes out as b. Spins along [403] cost 0.0003 meV per magnetic atom more, and along [−0.09 0 1], the hardest, 0.0102. The barrier between the first two is K = 0.0026 MJ/m³, to within about 0.0038 from the k-points and how they are summed. K is too near its error, so which direction is easier isn't settled.", "In meV per magnetic atom, the energy along [403] less that along b is made of −0.0012 from spin–orbit coupling in second variation with smearing, +0.0007 from removing the smearing and +0.0008 from the dipolar fields between the atoms (without a sample's shape). Half the change in each element's spin–orbit energy is V −0.0004, Cr −0.0005, Mn −0.0005. That splits what two elements cause together equally between them, and would add up to the first part if second order were exact. The shares leave out what removing the smearing adds, so they are at best a rough guide to which element causes the anisotropy.", "Orbital moments are means over a site's atoms, projected on orthogonalised (Löwdin) atomic orbitals, in second variation, and positive where parallel to the atom's spin.", "The anisotropy field 2|K|/M would be 0.041 T and the hardness 0.35, but no field, magnetic hardness or energy product is given as a value, since K's sign isn't settled.", "The dipolar part is summed over the spin density of the run without spin–orbit coupling. It leaves out each atom's field on itself, taking an atom to be all the points that lie nearest to it. With touching spheres as the atoms, it would be +0.0009 meV per magnetic atom, in place of +0.0008.", "In its projected form, r²SCAN sees the spin density only along the direction that is being tested, so a tilt of the spins away from that direction has no exchange field. Symmetry lets the spins cant when they lie along some of these directions. The projected form leaves out the energy of that canting, which can exceed the whole anisotropy, and reverse its sign.", "The finest k-mesh has 2,304 points. The directions' energies are summed on it by tetrahedra, which have no smearing but converge more slowly with the k-mesh. The density, the spin and orbital moments and the elements' shares have a Gaussian smearing of 0.1 eV. The PAW data and the cutoff, of 528 eV, are the defaults of the DFT code.", "The remaining notes are on the crystal's structure and ground state.", "The magnetic order is undecided, since the lowest states are too close to rank with confidence.", "The energy above the hull isn't given."]}, "run_times": {"this_property": ["r²SCAN single point (11 atoms, 288 k-points, spin-polarised): 60 s on 8 vCPUs (Intel Xeon).", "NumPy and SciPy, dipolar sum over the spin density: 7 s on 8 vCPUs (Intel Xeon).", "r²SCAN single point with force-theorem magnetic anisotropy, continued from the converged state (11 atoms, 288 k-points, 2,304-point k-mesh for the non-self-consistent bands, spin-polarised): 9.1 min on 8 vCPUs (Intel Xeon).", "Together these used 81 vCPU-minutes."]}}